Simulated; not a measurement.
{"title": "On HfF₄(100), one Hf atom takes 4 Cl in exchange for the surface's halide", "sort": "ligand exchange", "process": "A model of a step in thermal atomic layer etching. Materials and reagents are varied systematically, so this pair needn't be a known or workable etch.", "surface": "HfF₄(100). The reacting atom is one of the top Hf atoms, chosen for its low coordination. It starts with 6 F as neighbours, of which 1 F is terminal.", "notation": "Each energy is that of its equation's right side less the left, so it's negative where energy is released. What isn't in square brackets is a gas.", "series": [{"series": "On fluorides and fluorinated surfaces, a metal atom takes 4 Cl in exchange for the surface's halide", "what_changes": "the surface", "here": "HfF₄(100)"}, {"series": "On surfaces of HfF₄, a metal atom takes 4 Cl in exchange for the surface's halide", "what_changes": "the face or the site", "here": "HfF₄(100)"}, {"series": "On HfF₄(100), one Hf atom takes 4 of an anionic ligand in exchange for the surface's halide", "what_changes": "the ligand", "here": "Cl"}, {"series": "On HfF₄(100), one Hf atom takes one Cl after another", "what_changes": "their number", "here": 4}, {"series": "On fluorides and fluorinated surfaces, a metal atom takes as many Cl as its valence", "what_changes": "the surface", "here": "HfF₄(100)"}], "method": {"slab": "The slab was cut from the crystal, at r²SCAN+rVV10's lattice, as a stoichiometric and nonpolar one whose ending the learned potential PET-MAD chose. Both its sides were relaxed in r²SCAN+rVV10 before its lowest atoms were held. For this record DFT relaxed all but the 54 held atoms of the slab's 160 (Hf₃₂F₁₂₈), in a periodic cell of 12.51 by 12.51 Å at 104° (1.52 nm²) that is 32.5 Å high.", "dft": "Plane-wave PAW DFT in our DFT code, with a cutoff of 570 eV (around which the plane waves fade out), the Γ point alone, Gaussian smearing of 0.02 eV and a dipole correction. Each gas is one molecule in a box, at the same cutoff. Structures were converged on r²SCAN+rVV10's own forces, to 0.03 eV/Å unless a doubt says otherwise, by our optimiser, in which a learned potential only chooses the next point. Each energy is then a single point with a search for lower electronic states, magnetic ones included. The values in HSE06-D3(BJ), rev-vdW-DF2, RPBE and ωB97M-V are such single points on r²SCAN+rVV10's structures, and not those methods' own minima or saddles. RPBE has no dispersion term, so can put a state that dispersion binds, as it does a large adsorbed molecule, far too high.", "search": "Each changed surface was searched with the potential PET-MAD-S 1.6, learned from r²SCAN without spin, with D3(BJ) added, in 432 to 624 relaxations from random starts, short hot dynamics, ligands placed anew and hops of anions. Only forms in which every ligand is whole and bonded to the reacting atom, and no other metal atom has moved by over 1.6 Å, were counted. Those counts include a deeper search, from new starts and with more moves of anions, for the surface with 3 Cl on its Hf atom and 3 F fewer, the surface with 4 Cl on its Hf atom and 4 F fewer and the surface without its Hf atom and 4 F. The vacancy was also searched without the limit on moves, which gained 0.1 eV at most. Molecules' shapes and spins were searched with the learned potential OrbMol-v2. DFT relaxed the lowest one or few of each, and its own lowest is given. A lower form may exist.", "crystal": "The bulk crystal is HfF₄ in the space group C2/c, relaxed in r²SCAN+rVV10, with a 3×3×4 mesh of k-points."}, "known_errors": ["This sort missed our check against the temperatures at which chlorosilanes and TiCl₄ begin to etch fluoride powders, which tests only an order. Over 17 cases, the energy of an atom's whole removal from one flat face in r²SCAN+rVV10 put 28 of 38 like pairs (74%) in the measured order, where the mark was 75% and chance gives 50%. Those cases rest on seven slabs, and no other ligand or sort of surface was tested.", "A search with twice the effort and another seed led DFT to a form of one of the changed surfaces over 0.1 eV lower in 11 of 46 repeated cases (by up to 1.33 eV). Those repeats were made without any deeper search. On halides, slabs with 1.5 to 2.1 times the atoms changed 12 cases' energies by 0.076 eV on average (2.1% of their mean size), and by at most 0.22. VASP, on the same structures and where it found the same total moments, changed 26 cases' energies by 0.035 eV on average (1.3% of their mean size), and by at most 0.18. A finer k-mesh changed 24 cases' energies by 0.007 eV on average (0.2% of their mean size), and by at most 0.08.", "With two or more ligands on the atom, one search alone can miss a far lower form. ", "Molecules and crystals passed our check of the changes between like cases, against measured or tabulated enthalpies, which include the vibrations that these energies lack. r²SCAN+rVV10's mean errors, with their shares of the enthalpies' mean size, were 0.17 eV (5%) for 19 sublimations of halides, 0.10 eV (9%) for 13 gaseous dimers and adducts, 0.31 eV (33%) for 9 gas reactions that each exchange two to four F for Cl (half of it from InF₃ alone) and 0.33 eV (35%) for 4 reactions that form gaseous acetylacetonates. In the first two groups its values mostly lie above the enthalpies. On r²SCAN+rVV10's structures the four shares were 4, 8, 50 and 52% in HSE06-D3(BJ); 11, 10, 39 and 46% in rev-vdW-DF2; 43, 42, 41 and 53% in RPBE; 4, 5, 35 and 24% in ωB97M-V.", "Energies are electronic ones, extrapolated to no smearing, with no zero-point, thermal or entropy terms and no spin–orbit coupling. They hold for this slab and coverage, and the slab's size wasn't varied for this case.", "These are differences between minima. No barrier was calculated, nor any decomposition of the ligands, and each gas is the one written molecule, though some would condense or form larger ones."], "values": [{"quantity": "energy to take up the last ligand from its acid", "definition": "[the surface with 3 Cl on its Hf atom and 3 F fewer] + HCl → [the surface with 4 Cl on its Hf atom and 4 F fewer] + HF", "eV": {"r²SCAN+rVV10": 0.83, "HSE06-D3(BJ)": 0.7, "rev-vdW-DF2": 0.78, "RPBE": 0.92, "ωB97M-V": 0.83}, "agreement": "The 4 methods with dispersion agree on the sign, and span 0.13 eV, or 16% of r²SCAN+rVV10's value. RPBE, without dispersion, has the same sign as r²SCAN+rVV10."}, {"quantity": "energy for the atom to leave with its ligands", "definition": "[the surface with 4 Cl on its Hf atom and 4 F fewer] → [the surface without its Hf atom and 4 F] + HfCl₄", "eV": {"r²SCAN+rVV10": 2.38, "HSE06-D3(BJ)": 2.12, "rev-vdW-DF2": 1.51, "RPBE": -0.99, "ωB97M-V": 2.49}, "agreement": "The 4 methods with dispersion agree on the sign, and span 0.98 eV, or 41% of r²SCAN+rVV10's value. RPBE, without dispersion, has the opposite sign to r²SCAN+rVV10."}, {"quantity": "energy for the atom to leave as its plain halide", "definition": "[the starting surface] → [the surface without its Hf atom and 4 F] + HfF₄", "eV": {"r²SCAN+rVV10": 3.65, "HSE06-D3(BJ)": 3.23, "rev-vdW-DF2": 2.69, "RPBE": 0.81, "ωB97M-V": 3.69}, "agreement": "The 4 methods with dispersion agree on the sign, and span 1.00 eV, or 27% of r²SCAN+rVV10's value. RPBE, without dispersion, has the same sign as r²SCAN+rVV10."}, {"quantity": "energy of the whole removal from this site", "definition": "[the starting surface] + 4 HCl → [the surface without its Hf atom and 4 F] + HfCl₄ + 4 HF", "eV": {"r²SCAN+rVV10": 4.41, "HSE06-D3(BJ)": 3.72, "rev-vdW-DF2": 3.53, "RPBE": 1.7, "ωB97M-V": 4.44}, "agreement": "The 4 methods with dispersion agree on the sign, and span 0.91 eV, or 21% of r²SCAN+rVV10's value. RPBE, without dispersion, has the same sign as r²SCAN+rVV10."}, {"quantity": "energy of the whole removal from the bulk crystal", "definition": "[one Hf atom's share of the bulk crystal] + 4 HCl → HfCl₄ + 4 HF", "eV": {"r²SCAN+rVV10": 3.49, "HSE06-D3(BJ)": 2.87, "rev-vdW-DF2": 2.81, "RPBE": 1.38, "ωB97M-V": 3.53}, "agreement": "The 4 methods with dispersion agree on the sign, and span 0.72 eV, or 21% of r²SCAN+rVV10's value. RPBE, without dispersion, has the same sign as r²SCAN+rVV10."}, {"quantity": "energy to take up the last ligand from another reagent", "definition": "[the surface with 3 Cl on its Hf atom and 3 F fewer] + SiCl₄ → [the surface with 4 Cl on its Hf atom and 4 F fewer] + SiFCl₃", "eV": {"r²SCAN+rVV10": 0.29, "HSE06-D3(BJ)": 0.26, "rev-vdW-DF2": 0.3, "RPBE": 0.46, "ωB97M-V": 0.31}, "agreement": "The 4 methods with dispersion agree on the sign, and span 0.05 eV, or 17% of r²SCAN+rVV10's value. RPBE, without dispersion, has the same sign as r²SCAN+rVV10."}, {"quantity": "energy of the whole removal from this site by that reagent", "definition": "[the starting surface] + 4 SiCl₄ → [the surface without its Hf atom and 4 F] + HfCl₄ + 4 SiFCl₃", "eV": {"r²SCAN+rVV10": 2.24, "HSE06-D3(BJ)": 1.98, "rev-vdW-DF2": 1.61, "RPBE": -0.14, "ωB97M-V": 2.35}, "agreement": "The 4 methods with dispersion agree on the sign, and span 0.74 eV, or 33% of r²SCAN+rVV10's value. RPBE, without dispersion, has the opposite sign to r²SCAN+rVV10."}], "notes": ["In the search for the surface with 3 Cl on its Hf atom and 3 F fewer, the learned potential met a form 0.23 eV below its own lowest, in which a ligand was no longer bonded to the reacting atom, and which DFT didn't calculate. That form was passed over, so the state may be metastable.", "In the search for the surface with 4 Cl on its Hf atom and 4 F fewer, the learned potential met a form 0.64 eV below its own lowest, in which a ligand was no longer bonded to the reacting atom, and which DFT didn't calculate (DFT met a form 0.16 eV lower in which a ligand was no longer bonded to the reacting atom). That form was passed over, so the state may be metastable.", "With 4 Cl, a ligand is mainly bonded to a neighbouring Hf atom."], "states": {"about": "All of these are r²SCAN+rVV10's, unless a key names another method. An atom's number is its place in the cell, and a bonded neighbour is any atom within about 1.3 times the sum of the covalent radii. A slab's gap and edges are those of the whole thin slab at its k-points, surface states and underside included, so they aren't the material's own. Where a molecule has no bound empty level, its LUMO is a state of its box. The dipole is the whole cell's, and is positive where its positive end is on top. Numbers differ from state to state. Positions are those of the reacting atom, its ligands and their bonded neighbours, or of the atoms around a vacancy, with the vacuum along +z.", "each": [{"state": "the starting surface", "formula": "Hf₃₂F₁₂₈", "bonded_neighbours_Å": {"Hf30": "F148 1.87, F128 2.01, F134 2.02, F117 2.02, F139 2.04, F109 2.11"}, "bonds_that_tie_it_to_the_surface_Å": {"Hf30": [2.01, 2.02, 2.02, 2.04, 2.11]}, "bader_charges_e": {"Hf30": 2.91}, "gap_eV": {"r²SCAN+rVV10": 6.05, "HSE06-D3(BJ)": 7.61}, "band_edges_from_the_vacuum_eV": {"r²SCAN+rVV10": {"highest_filled": -10.83, "lowest_empty": -4.78}, "HSE06-D3(BJ)": {"highest_filled": -11.99, "lowest_empty": -4.38}}, "dipole_e_Å": 0.0, "positions_Å": "Hf30 4.20 6.51 17.83; F109 5.38 6.00 16.17; F117 4.10 4.52 18.15; F128 5.95 7.34 18.35; F134 3.69 8.34 17.14; F139 2.76 6.08 16.46; F148 3.32 6.80 19.46"}, {"state": "the surface with 3 Cl on its Hf atom and 3 F fewer", "formula": "Hf₃₂Cl₃F₁₂₅", "other_starts_relaxed_by_dft_lie_higher_by_eV": [0.25, 0.34, 0.34, 0.39], "bonded_neighbours_Å": {"Hf30": "F137 2.09, F132 2.09, F143 2.16, F140 2.17, Cl160 2.32, Cl158 2.38, Cl159 2.77"}, "bonds_that_tie_it_to_the_surface_Å": {"Hf30": [2.09, 2.09, 2.16, 2.17]}, "ligands'_bonds_to_metal_atoms_Å": ["Cl: Cl158–Hf30 2.38", "Cl: Cl159–Hf21 2.43, Cl159–Hf30 2.77", "Cl: Cl160–Hf30 2.32"], "rise_from_its_starting_place_Å": 0.1, "bader_charges_e": {"Hf30": 2.71, "Cl158": -0.62, "Cl159": -0.65, "Cl160": -0.58, "sum over the ligands": -1.85}, "gap_eV": {"r²SCAN+rVV10": 4.17, "HSE06-D3(BJ)": 5.26}, "dipole_e_Å": 0.03}, {"state": "the surface with 4 Cl on its Hf atom and 4 F fewer", "formula": "Hf₃₂Cl₄F₁₂₄", "other_starts_relaxed_by_dft_lie_higher_by_eV": [0.25, 0.45, 0.52, 0.74], "bonded_neighbours_Å": {"Hf30": "F137 2.06, F132 2.07, F142 2.19, Cl159 2.33, Cl157 2.37, Cl158 2.70, Cl160 2.78"}, "bonds_that_tie_it_to_the_surface_Å": {"Hf30": [2.06, 2.07, 2.19]}, "ligands'_bonds_to_metal_atoms_Å": ["Cl: Cl157–Hf30 2.37", "Cl: Cl158–Hf21 2.43, Cl158–Hf30 2.70", "Cl: Cl159–Hf30 2.33", "Cl: Cl160–Hf24 2.38, Cl160–Hf30 2.78"], "rise_from_its_starting_place_Å": 0.14, "bader_charges_e": {"Hf30": 2.66, "Cl157": -0.62, "Cl158": -0.64, "Cl159": -0.57, "Cl160": -0.63, "sum over the ligands": -2.47}, "gap_eV": {"r²SCAN+rVV10": 4.1, "HSE06-D3(BJ)": 5.17}, "band_edges_from_the_vacuum_eV": {"r²SCAN+rVV10": {"highest_filled": -8.77, "lowest_empty": -4.67}, "HSE06-D3(BJ)": {"highest_filled": -9.42, "lowest_empty": -4.25}}, "dipole_e_Å": 0.09, "positions_Å": "Hf21 7.80 8.71 17.83; Hf24 2.98 2.43 17.82; Hf30 4.16 6.63 17.98; F132 3.58 8.31 16.91; F137 2.85 5.92 16.55; F142 5.36 6.21 16.19; Cl157 6.02 5.52 18.95; Cl158 5.58 8.76 18.82; Cl159 2.73 7.40 19.65; Cl160 2.99 4.40 19.16"}, {"state": "HCl", "formula": "HCl", "bonded_neighbours_Å": {"H1": "Cl2 1.28"}, "bader_charges_e": {"H1": 0.29, "Cl2": -0.29}}, {"state": "HF", "formula": "HF", "bonded_neighbours_Å": {"H1": "F2 0.92"}, "bader_charges_e": {"H1": 0.72, "F2": -0.72}}, {"state": "the surface without its Hf atom and 4 F", "formula": "Hf₃₁F₁₂₄", "other_starts_relaxed_by_dft_lie_higher_by_eV": [0.05, 0.13, 0.31], "bonded_neighbours_Å": {"F136": "Hf30 1.91", "F115": "Hf24 1.88", "Hf21": "F126 1.88, F138 1.89, F108 2.01, F109 2.11, F125 2.13, F112 2.14", "Hf24": "F115 1.88, F140 1.89, F141 2.03, F116 2.07, F121 2.11, F130 2.13", "Hf29": "F143 1.86, F129 2.03, F123 2.05, F128 2.06, F127 2.06, F137 2.08", "Hf22": "F52 2.02, F50 2.03, F112 2.04, F53 2.04, F45 2.08, F118 2.08, F111 2.09", "F126": "Hf21 1.88", "Hf25": "F139 1.88, F131 1.91, F122 2.13, F141 2.14, F117 2.15, F114 2.16, F108 2.20"}, "gap_eV": {"r²SCAN+rVV10": 5.8, "HSE06-D3(BJ)": 7.39}, "dipole_e_Å": -0.1, "positions_Å": "Hf21 -1.84 -3.47 17.81; Hf22 -2.16 -6.42 15.01; Hf24 2.93 2.53 17.92; Hf25 -0.41 0.39 17.89; Hf29 2.57 10.26 16.90; F115 2.97 4.06 19.01; F126 -1.27 -4.56 19.22; F136 2.88 6.15 16.21"}, {"state": "HfCl₄", "formula": "HfCl₄", "bonded_neighbours_Å": {"Hf1": "Cl5 2.30, Cl4 2.30, Cl2 2.30, Cl3 2.30"}, "bader_charges_e": {"Hf1": 2.39, "Cl2": -0.6, "Cl3": -0.6, "Cl4": -0.6, "Cl5": -0.6}, "homo_lumo_gap_eV": {"r²SCAN+rVV10": 5.88, "HSE06-D3(BJ)": 6.82}, "positions_Å": "Hf1 7.74 7.34 7.63; Cl2 6.15 6.39 6.27; Cl3 7.35 9.60 7.80; Cl4 7.63 6.39 9.72; Cl5 9.83 6.98 6.74"}, {"state": "HfF₄", "formula": "HfF₄", "bonded_neighbours_Å": {"Hf1": "F5 1.89, F2 1.89, F4 1.89, F3 1.89"}, "bader_charges_e": {"Hf1": 2.78, "F5": -0.69}}, {"state": "SiCl₄", "formula": "SiCl₄", "bonded_neighbours_Å": {"Si1": "Cl3 2.02, Cl2 2.02, Cl5 2.02, Cl4 2.02"}, "bader_charges_e": {"Si1": 3.03, "Cl5": -0.76}}, {"state": "SiFCl₃", "formula": "SiCl₃F", "bonded_neighbours_Å": {"Si1": "F2 1.57, Cl3 2.01, Cl4 2.01, Cl5 2.01"}, "bader_charges_e": {"Si1": 3.14, "F2": -0.86, "Cl5": -0.76}}]}, "run_times": ["r²SCAN+rVV10 relaxation in our DFT code, with the learned potential PET-MAD choosing the steps, 20 runs (155 to 160 atoms): 59 to 309 s each on 16 vCPUs (AMD EPYC, Intel Xeon).", "r²SCAN+rVV10 single point in our DFT code, with a search for lower electronic states, 20 runs (155 to 160 atoms): 144 to 422 s each on 16 vCPUs (AMD EPYC, Intel Xeon).", "search for low forms with the learned potential PET-MAD and D3(BJ), 9 runs (155 to 160 atoms): 1,530 to 8,925 s each on 16 vCPUs (AMD EPYC, Intel Xeon).", "search for low forms with the learned potential PET-MAD and D3(BJ), 3 runs (155 to 160 atoms): 2,916 to 3,122 s each on 32 vCPUs (AMD EPYC).", "rev-vdW-DF2 single point in our DFT code, with a search for lower electronic states, 5 runs (155 to 160 atoms): 68 to 398 s each on 16 vCPUs (AMD EPYC, Intel Xeon).", "RPBE single point in our DFT code, with a search for lower electronic states, 5 runs (155 to 160 atoms): 55 to 318 s each on 16 vCPUs (AMD EPYC, Intel Xeon).", "HSE06-D3(BJ) single point in our DFT code, with a search for lower electronic states, 2 runs (155 to 160 atoms): 26 to 29 s each on one H200.", "ωB97M-V single point in our DFT code, with a search for lower electronic states, 2 runs (155 to 160 atoms): 72 to 75 s each on one H200.", "HSE06-D3(BJ) single point in our DFT code, with a search for lower electronic states, 2 runs (160 atoms): 1,413 to 2,146 s each on 16 vCPUs (Intel Xeon).", "a run of our DFT code that needed more memory, 2 runs (160 atoms): 1,933 to 2,198 s each on 16 vCPUs (Intel Xeon).", "ωB97M-V single point in our DFT code, with a search for lower electronic states, 2 runs (160 atoms): 3,183 to 5,361 s each on 32 vCPUs (Intel Xeon).", "search for a molecule's low forms with the learned potential OrbMol-v2, 6 runs (2 to 5 atoms): 9 to 18 s each on 8 vCPUs (AMD EPYC, Intel Xeon).", "r²SCAN+rVV10 relaxation of a molecule in our DFT code, with the learned potential OrbMol-v2 choosing the steps, 6 runs (2 to 5 atoms): 12 to 21 s each on 16 vCPUs (AMD EPYC).", "r²SCAN+rVV10 single point of a molecule in our DFT code, with a search for lower electronic states, 6 runs (2 to 5 atoms): 31 to 57 s each on 8 vCPUs (AMD EPYC).", "rev-vdW-DF2 single point of a molecule in our DFT code, with a search for lower electronic states, 6 runs (2 to 5 atoms): 18 to 26 s each on 8 vCPUs (AMD EPYC).", "RPBE single point of a molecule in our DFT code, with a search for lower electronic states, 6 runs (2 to 5 atoms): 9 to 12 s each on 8 vCPUs (AMD EPYC).", "HSE06-D3(BJ) single point of a molecule in our DFT code, with a search for lower electronic states, 4 runs (2 to 5 atoms): 17 to 28 s each on 8 vCPUs (AMD EPYC).", "ωB97M-V single point of a molecule in our DFT code, with a search for lower electronic states, 4 runs (2 to 5 atoms): 60 to 99 s each on 8 vCPUs (AMD EPYC).", "HSE06-D3(BJ) single point in our DFT code, with a search for lower electronic states (155 atoms): 26 s on one H100.", "ωB97M-V single point in our DFT code, with a search for lower electronic states (155 atoms): 77 s on one H100.", "HSE06-D3(BJ) single point of a molecule in our DFT code, with a search for lower electronic states (5 atoms): 12 s on one H100.", "ωB97M-V single point of a molecule in our DFT code, with a search for lower electronic states (5 atoms): 16 s on one H200.", "HSE06-D3(BJ) single point of a molecule in our DFT code, with a search for lower electronic states (5 atoms): 11 s on one H200.", "ωB97M-V single point of a molecule in our DFT code, with a search for lower electronic states (5 atoms): 17 s on one H100.", "r²SCAN+rVV10 single point of the bulk crystal in our DFT code, with a search for lower electronic states (30 atoms): 32 s on 16 vCPUs (AMD EPYC).", "rev-vdW-DF2 single point of the bulk crystal in our DFT code, with a search for lower electronic states (30 atoms): 13 s on 16 vCPUs (AMD EPYC).", "RPBE single point of the bulk crystal in our DFT code, with a search for lower electronic states (30 atoms): 12 s on 16 vCPUs (AMD EPYC).", "HSE06-D3(BJ) single point of the bulk crystal in our DFT code, with a search for lower electronic states (30 atoms): 26 s on one H200.", "ωB97M-V single point of the bulk crystal in our DFT code, with a search for lower electronic states (30 atoms): 43 s on one H200."]}